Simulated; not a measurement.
{"formula": "RbFeCl4", "space_group": "Pnma", "property": "magnetocrystalline anisotropy and orbital moments", "method": {"name": "r²SCAN with spin–orbit coupling, in the projected form, by second variation, without the spins' canting", "program": "dft", "known_error": "On insulators with first-row d³ or high-spin d⁵ ions in our tests, it missed the measured anisotropy by up to 0.35 meV per magnetic atom. On eight of those in the DFT code, second variation missed by up to 0.13 meV, which was half of that crystal's measured value, and gave the wrong sign for one with a tiny anisotropy. r²SCAN has no unique form for spins that can tilt. On 60 random magnets with small cells, in the DFT code but with older PAW data and coarser k-meshes, the spin–orbit part in its multicollinear form, which we trust less, differed from the projected form's by a median of 21%, and had the other sign for 6."}, "notes": ["These values belong to the calculated collinear order, which may well not be the real one, and another order would have others.", "In the calculated order, spins are opposed in all of the Fe–Fe pairs at 5.18 Å and in none at 5.60 Å. The real crystal's pattern can be another.", "The anisotropy is for 0 K, and includes the dipolar energy. We haven't tested the orbital moments against measurements.", "An element's sites are numbered as they come in the structure.", "The remaining notes are on the crystal's structure and ground state.", "In our tests on five chlorides and bromides, the gap in r²SCAN with a U was up to 1.5 eV too narrow.", "r²SCAN+U+rVV10 can choose the wrong magnetic order, or give one to a crystal that really has none."], "caution": "Some of these results are doubtful; see the notes after them.", "values": {"anisotropy_constant_MJ_per_m3": 0.023, "anisotropy_energy_meV_per_magnetic_atom": 0.025, "easy_axis": "b", "hard_axis": "a", "direction_is_clear_of_the_known_error": false, "orbital_moments_μB": {"spins along b": {"Fe": 0.028, "Cl1": 0.005, "Cl2": 0.005, "Cl3": 0.003}, "spins along c": {"Fe": 0.028, "Cl1": 0.004, "Cl2": 0.004, "Cl3": 0.004}}}, "structure": {"cell": {"a": 10.958, "b": 7.025, "c": 9.267}, "sites": [["Rb", "4c", 0.1848, 0.25, 0.1882], ["Fe", "4c", 0.0682, 0.25, 0.6886], ["Cl", "4c", 0.2364, 0.25, 0.5585], ["Cl", "4c", 0.4005, 0.25, 0.9421], ["Cl", "8d", 0.0739, -0.0021, 0.8303]], "relaxed_in": "r²SCAN+U+rVV10 (U = 2.5 eV on Fe)", "starting_structure": "a measured one from the Crystallography Open Database"}, "ground_state": {"method": "r²SCAN+U+rVV10", "program": "dft", "energy_above_hull_meV_per_atom": 0, "magnetic_order": "antiferromagnetic"}, "notes_on_the_results": {"notes": ["Spin–orbit coupling is added to the collinear state by second variation. In r²SCAN the spin moments within atomic spheres are Fe ±3.80, Cl1 ±0.16, Cl2 ±0.16, Cl3 ±0.16 μB. This calculation leaves out the U, so its moments and gap differ from the ground state's. Without spin–orbit coupling, and on a rough k-mesh, the gap is about 2.2 eV.", "The easiest direction comes out as b. Spins along c cost 0.0251 meV per magnetic atom more, and along a, the hardest, 0.0282. The barrier between the first two is K = 0.0225 MJ/m³. K is less than semilocal functionals usually miss by in an insulator, so which direction is easier isn't settled.", "In meV per magnetic atom, the energy along c less that along b is made of +0.0123 from spin–orbit coupling in second variation and +0.0128 from the dipolar fields between the atoms (without a sample's shape). Half the change in each element's spin–orbit energy is Rb +0.0000, Fe +0.0087, Cl +0.0037. That splits what two elements cause together equally between them, and would add up to the first part if second order were exact.", "Orbital moments are means over a site's atoms, projected on orthogonalised (Löwdin) atomic orbitals, in second variation, and positive where parallel to the atom's spin.", "The dipolar part is summed over the spin density of the run without spin–orbit coupling. It leaves out each atom's field on itself, taking an atom to be all the points that lie nearest to it. With touching spheres as the atoms, it would be +0.0130 meV per magnetic atom, in place of +0.0128.", "In its projected form, r²SCAN sees the spin density only along the direction that is being tested, so a tilt of the spins away from that direction has no exchange field. Symmetry lets the spins cant when they lie along some of these directions. The projected form leaves out the energy of that canting, which can exceed the whole anisotropy, and reverse its sign. Second variation in the multicollinear form, which includes canting but can also give an ion a false anisotropy, above all one of spin ½, would make the whole energy along c less that along b +0.0328 meV per magnetic atom, in place of +0.0251.", "The finest k-mesh has 128 points, with a smearing of 0.05 eV. The directions are compared by their free energies at that smearing. The PAW data and the cutoff, of 561 eV, are the defaults of the DFT code.", "The remaining notes are on the crystal's structure and ground state.", "An atom of Fe has a shortest bond of 2.20 Å, against 2.04 in the starting structure."]}, "run_times": {"this_property": ["r²SCAN single point (24 atoms, 16 k-points, spin-polarised): 38 s on 8 vCPUs (Intel Xeon).", "NumPy and SciPy, dipolar sum over the spin density: 40 s on 8 vCPUs (Intel Xeon).", "r²SCAN single point with force-theorem magnetic anisotropy, continued from the converged state, 3 runs (24 atoms, 16 k-points, spin-polarised): from 1.9 min to 6.7 min (128-point k-mesh for the non-self-consistent bands) on 8 vCPUs (Intel Xeon), summing to 14 min.", "Together these used 2.0 vCPU-hours."]}}